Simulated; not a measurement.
{"formula": "La4CoPt3", "space_group": "Pmm2", "property": "Bader charges", "method": {"name": "r²SCAN, with Bader's analysis of the density", "program": "our DFT code", "known_error": "In our tests on over 100 crystals, our DFT code's and VASP's mean charges of an element differed by 0.01 e in the median, and by about 0.3 e at most, in perchlorates, where our DFT code's match a calculation with all the electrons."}, "notes": ["Sites are numbered by element in the order of the structure's list, and are given only where an element's atoms differ by 0.05 e or more.", "A Bader charge is not an oxidation state: in a salt it's usually smaller, and in an alloy it also counts how the atoms share the space.", "Our own script averages the atoms' charges, and gives any maximum of the density on a bond between two like atoms of a non-metal or metalloid to those atoms.", "Electrons between the atoms, as in an electride, count as an atom's unless the density has a maximum there.", "The values leave out spin–orbit coupling.", "The remaining notes are on the crystal's structure and ground state.", "r²SCAN puts the magnetic metals Cr, Fe and Co too low in energy beside many of their compounds, so one that has been made can seem unstable, most of all where that element is among its competing phases.", "r²SCAN can give a metal moments that are too large, or that the real one lacks, and can choose the wrong order."], "structure": {"cell": {"a": 3.962, "b": 4.532, "c": 11.023}, "sites": [["La", "1a", 0, 0, 0], ["La", "1b", 0, 0.5, 0.2676], ["La", "1c", 0.5, 0, 0.5023], ["La", "1d", 0.5, 0.5, 0.7825], ["Pt", "1a", 0, 0, 0.7241], ["Pt", "1b", 0, 0.5, 0.5456], ["Pt", "1c", 0.5, 0, 0.2186], ["Co", "1d", 0.5, 0.5, 0.0489]], "relaxed_in": "r²SCAN", "starting_structure": "a guess, made by putting other elements into a known structure and scaling its cell"}, "values": {"mean_charges_e": {"La": 1.39, "Co": -0.99, "Pt": -1.52}, "charges_of_unlike_sites_e": {"La1": 1.23, "La2": 1.42, "La3": 1.51, "La4": 1.39, "Pt1": -1.46, "Pt2": -1.47, "Pt3": -1.64}, "mean_basin_volumes_Å3": {"La": 22.4, "Pt": 28.6, "Co": 22.5}}, "ground_state": {"method": "r²SCAN", "program": "our DFT code", "energy_above_hull_meV_per_atom": 75, "magnetic_order": "antiferromagnetic"}, "run_times": {"this_property": ["Our DFT code, r²SCAN single point with Bader charges (32 atoms, 120 k-points, spin-polarised): 6.8 min on 16 vCPUs (AMD EPYC)."]}}